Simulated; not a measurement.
{"material": "amorphous Hf₅₆La₂₃Al₂₁ oxide", "family": "amorphous high-κ oxides", "design": {"base": "Hf", "second": "La", "second_percent": 23, "third": "Al", "third_percent": 21, "fourth": null, "fourth_percent": 0, "nitrogen": 0}, "nominal_atomic_percent": {"Al": 7.55, "Hf": 20.14, "La": 8.27, "O": 64.03}, "method": "One cell of this glass, which learned potentials quenched from the melt and DFT then relaxed. One cell's values scatter about the glass's. Springs kept the hot anions from pairing. So fast a quench leaves more disorder than a real glass has, and the composition may really crystallise or unmix. VASP then calculated the cells in r²SCAN+rVV10 at one k-point, without spin. A learned potential proposes how the ions follow a strain or a field, and directions in which it slides are pinned. That can leave one cell's modulus a fifth too high. The moduli are Voigt's averages, an upper bound. Neighbours are counted within 1.32 times the cation's usual distance to its three nearest anions, and their means are over the cations. The mean bond length averages each kind of bond's median. The formation energy is from the elements' crystals and molecules, with no correction. The electrons' responses are plain r²SCAN's. The spectrum is of independent electrons on a finer mesh, with the empty bands raised by HSE06's shift. Tauc's line is fitted where α is 30,000 to 200,000 per cm, and no gap is given where it ends well below the cells' lowest transitions. The index is at 633 nm, from ε∞ in a finite field, with that spectrum's dispersion.", "check_against_measurements": {"summary": "Against measurements on dense films and bulk glasses of oxides and oxynitrides, this method's mean error, and its root-mean-square error in a change, were: density 1% low and 5% (45 cases); Young's modulus 18% low and 21% (29 cases); index 1% high and 3% (34 cases); dielectric constant κ 3% low and 37% (76 cases); Tauc gap 13% low and 23% (31 cases, and 1 with no value). Over amorphous materials of all sorts, they were 1% high and 2% for 50 bond lengths, and 1% high and 13% for 53 coordination numbers. No formation energy or thermal conductivity was compared.", "properties": {"density": {"bar": "met", "least_change_taken_as_resolved": "12%"}, "Young's modulus": {"bar": "missed, with an error in a change of 21% (23% among films), against a bar of 11% and 64% for predicting no change", "least_change_taken_as_resolved": "26%"}, "refractive index": {"bar": "missed, with an error in a change of 4.1% among films, against a bar of 3.5% and 19% for predicting no change", "least_change_taken_as_resolved": "7%"}, "dielectric constant κ": {"bar": "missed, with an error in a change of 37% (45% among films), against a bar of 15% and 90% for predicting no change", "least_change_taken_as_resolved": "57%"}, "Tauc gap": {"bar": "missed, with an error in a change of 23%, against a bar of 9% and 39% for predicting no change", "least_change_taken_as_resolved": "26%"}, "mean bond length": {"bar": "missed, with an error in a change of 2.7% among films, against a bar of 2% and 22% for predicting no change", "least_change_taken_as_resolved": "4%"}, "mean coordination number": {"bar": "missed, with an error in a change of 13% (15% among films), against a bar of 10% and 69% for predicting no change", "least_change_taken_as_resolved": "17%"}}}, "atoms_in_the_cell": {"Al": 8, "Hf": 21, "La": 8, "O": 66}, "density_g_per_cm3": 7.638, "youngs_modulus_gpa": 115.123, "mean_coordination": 6.108, "mean_bond_length_angstrom": 2.158, "formation_energy_ev_per_atom": -3.662, "static_dielectric_constant": 18.183, "refractive_index": 2.006, "tauc_gap_ev": 5.543, "bulk_modulus_gpa": 89.06, "shear_modulus_gpa": 44.81, "electronic_dielectric_constant": 3.919, "hse06_gap_between_levels_at_gamma_ev": 5.363, "failures": [], "structure_from_the_learned_potential": {"cubic_cell_side_angstrom": 11.038, "positions_angstrom": {"Al": [[0.892, 3.09, 7.316], [10.242, 5.253, 3.599], [6.573, 3.541, 10.923], [0.061, 0.891, 4.911], [7.841, 7.345, 3.241], [0.492, 5.135, 11.015], [10.279, 8.344, 4.068], [8.802, 5.145, 1.088]], "Hf": [[3.429, 8.055, 6.284], [1.254, 8.403, 9.486], [2.973, 5.539, 8.896], [2.253, 9.837, 3.782], [5.4, 9.637, 3.235], [5.788, 6.628, 0.799], [5.896, 1.548, 2.391], [7.181, 8.124, 6.547], [2.146, 0.132, 7.059], [3.367, 10.573, 0.735], [2.262, 4.771, 5.301], [5.568, 10.872, 6.84], [3.492, 4.133, 1.722], [10.703, 9.396, 6.826], [1.947, 2.11, 10.438], [9.302, 2.557, 3.234], [6.367, 5.524, 8.478], [4.716, 8.442, 9.128], [9.716, 2.271, 10.793], [8.212, 10.687, 4.798], [3.333, 2.118, 4.477]], "La": [[8.209, 2.217, 7.332], [9.68, 5.584, 6.582], [6.385, 4.448, 4.646], [4.394, 2.71, 8.077], [10.51, 10.542, 1.535], [8.866, 7.812, 10.09], [6.914, 10.927, 10.379], [2.037, 7.339, 1.521]], "O": [[5.274, 10.739, 1.306], [5.323, 7.452, 7.196], [6.9, 0.957, 5.822], [4.346, 0.572, 3.538], [7.351, 6.819, 4.945], [0.255, 3.547, 10.335], [1.69, 9.21, 5.972], [3.057, 3.825, 9.908], [8.681, 1.374, 9.44], [1.427, 6.333, 10.064], [3.129, 8.932, 10.518], [1.879, 1.921, 8.246], [0.849, 8.481, 3.257], [6.039, 1.062, 8.306], [0.13, 0.463, 6.673], [6.397, 9.463, 8.211], [1.743, 4.717, 7.404], [10.446, 10.183, 4.638], [7.009, 11.029, 3.166], [4.663, 6.485, 9.823], [1.641, 5.045, 1.306], [11.001, 1.509, 3.251], [5.967, 8.49, 10.699], [7.275, 4.461, 6.845], [2.948, 2.292, 1.118], [8.309, 3.76, 0.15], [10.289, 7.738, 5.732], [3.263, 6.462, 5.188], [6.266, 1.92, 0.459], [9.969, 4.243, 2.168], [7.185, 6.046, 10.353], [3.983, 9.243, 4.757], [9.068, 4.321, 4.57], [10.016, 6.029, 0.191], [1.822, 10.763, 1.985], [2.511, 3.834, 3.54], [7.283, 2.725, 3.286], [9.274, 1.444, 5.047], [4.028, 6.236, 1.768], [3.305, 0.643, 10.109], [8.737, 9.794, 0.078], [4.774, 3.096, 3.096], [6.376, 3.652, 9.192], [6.269, 7.997, 2.5], [1.465, 2.757, 5.674], [3.929, 1.037, 6.376], [0.383, 8.688, 0.175], [0.298, 1.019, 10.938], [9.066, 1.479, 1.466], [0.464, 5.417, 4.769], [3.847, 9.818, 7.613], [4.155, 3.552, 5.632], [8.641, 9.688, 6.645], [1.922, 0.493, 4.835], [6.388, 9.546, 5.264], [4.543, 4.993, 7.762], [10.24, 3.475, 7.475], [10.579, 8.016, 8.405], [5.412, 4.496, 0.768], [1.123, 10.039, 8.396], [8.616, 8.96, 3.598], [7.969, 6.845, 7.9], [9.673, 6.84, 3.189], [3.586, 9.043, 2.324], [2.774, 7.524, 8.187], [7.526, 5.976, 1.997]]}}, "structure_relaxed_by_dft": {"cubic_cell_side_angstrom": 11.005, "positions_angstrom": {"Al": [[0.882, 3.096, 7.293], [10.24, 5.243, 3.572], [6.566, 3.525, 10.865], [0.077, 0.913, 4.899], [7.812, 7.323, 3.227], [0.482, 5.113, 11.004], [10.251, 8.308, 4.049], [8.761, 5.13, 1.074]], "Hf": [[3.421, 8.022, 6.28], [1.252, 8.384, 9.476], [2.956, 5.528, 8.9], [2.23, 9.785, 3.807], [5.385, 9.613, 3.235], [5.767, 6.611, 0.795], [5.896, 1.546, 2.379], [7.158, 8.113, 6.54], [2.145, 0.141, 7.067], [3.337, 10.65, 0.776], [2.271, 4.745, 5.273], [5.537, 10.841, 6.788], [3.486, 4.081, 1.643], [10.682, 9.369, 6.813], [1.925, 2.095, 10.397], [9.289, 2.568, 3.228], [6.346, 5.519, 8.444], [4.675, 8.435, 9.121], [9.686, 2.245, 10.76], [8.207, 10.658, 4.777], [3.315, 2.11, 4.441]], "La": [[8.158, 2.232, 7.308], [9.641, 5.58, 6.558], [6.354, 4.47, 4.591], [4.374, 2.696, 8.072], [10.445, 10.484, 1.542], [8.857, 7.788, 10.056], [6.873, 10.894, 10.331], [2.049, 7.33, 1.516]], "O": [[5.258, 10.718, 1.3], [5.303, 7.413, 7.185], [6.878, 0.953, 5.786], [4.357, 0.57, 3.529], [7.329, 6.809, 4.929], [0.248, 3.533, 10.303], [1.68, 9.165, 5.958], [3.041, 3.847, 10.011], [8.653, 1.362, 9.398], [1.432, 6.32, 10.077], [3.103, 8.951, 10.513], [1.868, 1.944, 8.234], [0.854, 8.407, 3.263], [6.005, 1.056, 8.269], [0.135, 0.46, 6.655], [6.366, 9.434, 8.164], [1.761, 4.697, 7.392], [10.438, 10.159, 4.6], [7.001, 10.994, 3.156], [4.637, 6.476, 9.807], [1.627, 5.009, 1.324], [11.001, 1.551, 3.251], [5.957, 8.474, 10.661], [7.231, 4.463, 6.798], [2.977, 2.124, 1.124], [8.291, 3.739, 0.144], [10.23, 7.725, 5.712], [3.261, 6.446, 5.161], [6.251, 1.918, 0.446], [9.946, 4.238, 2.14], [7.171, 6.014, 10.329], [3.983, 9.224, 4.774], [9.07, 4.307, 4.55], [9.978, 6.006, 0.173], [1.771, 10.7, 2.02], [2.506, 3.819, 3.504], [7.264, 2.73, 3.29], [9.258, 1.442, 5.035], [4.022, 6.175, 1.777], [3.284, 0.63, 10.009], [8.701, 9.773, 0.052], [4.75, 3.095, 3.039], [6.388, 3.631, 9.132], [6.246, 7.967, 2.483], [1.46, 2.744, 5.657], [3.915, 1.044, 6.355], [0.341, 8.647, 0.181], [0.299, 0.996, 10.903], [9.038, 1.467, 1.474], [0.481, 5.421, 4.752], [3.827, 9.785, 7.587], [4.152, 3.545, 5.601], [8.618, 9.674, 6.624], [1.928, 0.486, 4.837], [6.38, 9.512, 5.232], [4.514, 4.965, 7.764], [10.201, 3.477, 7.459], [10.564, 7.964, 8.369], [5.395, 4.478, 0.722], [1.11, 10.014, 8.38], [8.604, 8.942, 3.556], [7.945, 6.824, 7.88], [9.636, 6.815, 3.168], [3.575, 9.047, 2.331], [2.763, 7.5, 8.186], [7.485, 5.931, 2.009]]}}, "run_times": ["melt and quench on the learned potential PET-MAD-S 1.6 (with VASP's single points, to correct its pressure), 3 runs (100 atoms): 8,750 to 9,030 s each on 4 vCPUs (AMD EPYC).", "r²SCAN+rVV10 relaxation in VASP, 6 runs (100 to 103 atoms): 333 to 3,540 s each on 16 vCPUs (AMD EPYC, Intel Xeon).", "r²SCAN response to a field in VASP, 4 runs (100 to 103 atoms): 1,592 to 2,591 s each on 16 vCPUs (AMD EPYC, Intel Xeon).", "r²SCAN+rVV10 force constants in VASP, 4 runs (100 to 103 atoms): 709 to 1,280 s each on 16 vCPUs (AMD EPYC).", "r²SCAN+rVV10 elastic constants in VASP, 6 runs (100 to 103 atoms): 1,208 to 3,280 s each on 16 vCPUs (AMD EPYC, Intel Xeon).", "HSE06 levels in VASP, 4 runs (100 to 103 atoms): 265 to 635 s each on 16 vCPUs (AMD EPYC).", "r²SCAN optical spectrum in VASP, 4 runs (100 to 103 atoms): 612 to 1,299 s each on 16 vCPUs (AMD EPYC, Intel Xeon).", "melt and quench on the learned potential PET-MAD-S 1.6, 3 runs (100 to 103 atoms): 3,696 to 5,430 s each on 4 vCPUs (Intel Xeon)."]}